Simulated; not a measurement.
{"formula": "Ba2CrO5", "space_group": "C2/m", "property": "surface energy and band edges", "of": {"face": "(0 0 1)", "termination": "O, with CrO at 1.61 Å beneath it as cut"}, "method": {"name": "r²SCAN on a slab, with HSE06 for the band edges that are marked so", "program": "dft", "known_error": "In our tests on ten faces, ionisation energies were on average 0.4 eV off in HSE06 and 0.8 in r²SCAN, and up to 1.1 and 1.7 too low (MgO), and seven faces' affinities 0.3 and 0.4 eV off on average, and up to 0.9 and 1.2; the surface energy is untested."}, "notes": ["The cut isn't flat, but goes round some atoms.", "The cut breaks 14.0 Ba–O (2.82 to 3.18 Å) bonds per nm², for the two new faces together.", "The slab is bare and stoichiometric. A learned potential (PET-OMat) chose its cut and starting positions, from which r²SCAN relaxed it, with its middle held. A reconstruction may have been missed.", "The remaining notes are on the crystal's structure and ground state.", "The gap in r²SCAN is typically 20 to 30% too narrow, by our tests."], "structure": {"cell": {"a": 14.453, "b": 5.946, "c": 7.532, "beta": 116.21}, "sites": [["Ba", "4i", 0.0142, 0, 0.2659], ["Ba", "4i", 0.3477, 0, 0.8836], ["Cr", "4i", 0.3315, 0, 0.3524], ["O", "4g", 0, 0.2473, 0], ["O", "4i", 0.2156, 0, 0.3413], ["O", "4i", 0.4156, 0, 0.5848], ["O", "8j", 0.1552, 0.2732, 0.7614]], "relaxed_in": "r²SCAN", "starting_structure": "a calculated one from the Open Quantum Materials Database", "slab": {"atoms": 48, "thickness_A": 20.3, "surface_cell": {"a": 5.95, "b": 7.81, "gamma": 67.6}}}, "values": {"surface_energy_J_per_m2": 0.27, "ionisation_energy_eV": 5.47, "electron_affinity_eV": 4.14, "ionisation_energy_hse06_eV": 6.1, "electron_affinity_hse06_eV": 3.75, "gap_at_face_eV": 1.33, "tensile_surface_stress_averaged_over_directions_N_per_m": 0.4, "outer_atoms_move_out_from_slab_middle_A": {"O": -0.31}}, "ground_state": {"method": "r²SCAN", "program": "dft", "energy_above_hull_meV_per_atom": 8, "magnetic_order": "none"}, "run_times": {"this_property": ["The learned potential PET-OMat, first guess at the structure, which DFT may not use (16 atoms): 20 s on 4 vCPUs (AMD EPYC).", "The learned potential PET-OMat, screening and relaxations of candidate slabs, 3 runs (at most 128 atoms): from 1.8 min (1 face) to 18 min (13 faces) on 16 vCPUs (AMD EPYC), summing to 24 min.", "r²SCAN relaxation in a fixed cell, 6 runs (9 k-points, cell with vacuum): from 17 s (32 atoms, 5 steps) to 30 s (48 atoms, 8 steps) on 16 vCPUs (AMD EPYC), summing to 2.5 min.", "r²SCAN single point, 6 runs (cell with vacuum): from 15 s (32 atoms, 12 k-points) to 26 s (48 atoms, 16 k-points) on 16 vCPUs, summing to 1.8 min.", "r²SCAN single point, 6 runs: from 10 s (16 atoms, 48 k-points) to 33 s (32 atoms, 9 k-points, cell with vacuum) on 4 vCPUs (AMD EPYC), summing to 2.2 min.", "r²SCAN single point with band energies, 3 runs (48 atoms, cell with vacuum): from 30 s (12 k-points, bands at 22 k-points) to 54 s (16 k-points, bands at 26 k-points) on 16 vCPUs (AMD EPYC), summing to 2.1 min.", "r²SCAN single point with band energies, 2 runs (16 atoms, bands at 1 k-point): 9 s (30 k-points) and 12 s (48 k-points) on 4 vCPUs (AMD EPYC).", "HSE06 single point with band energies (16 atoms, 48 k-points, bands at 5 k-points): 19 s on 16 vCPUs (AMD EPYC).", "HSE06 single point, 3 runs (32 atoms, cell with vacuum): from 36 s (6 k-points) to 50 s (9 k-points) on 16 vCPUs (AMD EPYC), summing to 2.2 min.", "Together these used 9.1 vCPU-hours.", "These runs were for 3 cuts of its faces together."]}}